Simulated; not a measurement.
{"formula": "Rh2PdSn", "space_group": "Fm-3m", "property": "magnetocrystalline anisotropy and orbital moments", "method": {"name": "r²SCAN with spin–orbit coupling, by second variation with a local stand-in for r²SCAN's exchange–correlation kernel in the spins' response", "program": "dft", "known_error": "We haven't tested its orbital moments against measurements."}, "notes": ["Orbital moments are means over a site's atoms, within atomic spheres, in second variation, and positive where parallel to the atom's spin.", "The finest k-mesh has 729 points, with 47 empty bands and a smearing of 0.1 eV.", "The remaining notes are on the crystal's structure and ground state.", "The magnetic orders were compared without spin–orbit coupling, which is strong on Rh, and can change which is lowest."], "caution": "The crystal's structure or ground state is in some doubt; see the notes after the results.", "structure": {"cell": {"a": 6.281}, "sites": [["Rh", "8c", 0.25, 0.25, 0.25], ["Pd", "4a", 0, 0, 0], ["Sn", "4b", 0.5, 0.5, 0.5]], "relaxed_in": "r²SCAN", "starting_structure": "a calculated one from the Alexandria database"}, "values": {"anisotropy_constant_MJ_per_m3": null, "spin_magnetisation_T": 0.13, "orbital_moments_μB": {"spins along a": {"Rh": 0.029, "Pd": 0.017}}}, "ground_state": {"method": "r²SCAN", "program": "dft", "energy_above_hull_meV_per_atom": 89, "magnetic_order": "ferromagnetic"}, "notes_on_the_results": {"notes": ["Spin–orbit coupling is added to the collinear state by second variation. In r²SCAN the spin moments within atomic spheres are Rh 0.31, Pd 0.15 μB.", "The crystal and its order are cubic, so to second order in the coupling no direction is favoured. The fourth-order constant that is left isn't calculated. In a metal it is usually some hundredths of a MJ/m³, but can be much more where an atom has a large orbital moment.", "The remaining notes are on the crystal's structure and ground state.", "DFT often gives a metal weak moments that the real one lacks, so this one's may not be real."]}, "run_times": {"this_property": ["r²SCAN single point with force-theorem magnetic anisotropy (4 atoms, 9×9×9 k-mesh, spin-polarised): 29 s on 4 vCPUs (Intel Xeon)."]}}